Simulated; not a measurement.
{"formula": "NiV2O6", "space_group": "Pbcn", "property": "surface energy and band edges", "of": {"face": "(0 1 0)", "termination": "2 O, with 4 O at 0.13 Å beneath it as cut"}, "method": {"name": "r²SCAN+U (U = 2.4 eV on Ni and 1 eV on V) on a slab, with HSE06 for the band edges that are marked so", "program": "dft", "known_error": "Magnets with a gap are untested, and on ten faces of other crystals ionisation energies were on average 0.8 eV too low in r²SCAN and 0.4 eV off in HSE06, and up to 1.7 and 1.1 too low. No slab in those tests had a U."}, "notes": ["The slab was started in the crystal's magnetic order, and no other was tried at the face.", "The band edges are the crystal's own, and leave out the face's states in the gap.", "The moments are sizes, for each element's outermost atoms, however deep those lie. Each is within a sphere whose radius is about 0.4 of its atom's shortest bond, so a change in that bond at the face changes the value by that alone.", "The cut breaks 12.5 V–O (2.04 to 2.20 Å) and 6.2 Ni–O (2.07 Å) bonds per nm², for the two new faces together.", "With a U, the d or f electrons at a face may have several states, and no other was sought.", "The slab is bare and stoichiometric. A learned potential (PET-OMat) chose its cut and starting positions, from which r²SCAN+U relaxed it, with its middle held. A reconstruction may have been missed.", "The remaining notes are on the crystal's structure and ground state.", "In our tests on oxides of divalent Mn or Ni, the gap in r²SCAN with a U was mostly too narrow, by up to 1.8 eV.", "r²SCAN+U can choose the wrong magnetic order, or give one to a crystal that really has none."], "caution": "Some of these results are doubtful; see the notes after them.", "structure": {"cell": {"a": 13.381, "b": 5.531, "c": 4.788}, "sites": [["Ni", "4c", 0, 0.1622, 0.25], ["V", "8d", 0.1618, 0.319, 0.7441], ["O", "8d", 0.0829, 0.1254, 0.9004], ["O", "8d", 0.0966, 0.3944, 0.4389], ["O", "8d", 0.2463, 0.367, 0.0913]], "relaxed_in": "r²SCAN+U (U = 2.4 eV on Ni and 1 eV on V)", "starting_structure": "a calculated one from the Materials Cloud three-dimensional crystals database, as copied in the data set Massive Atomic Diversity", "slab": {"atoms": 108, "thickness_A": 16.6, "surface_cell": {"a": 4.79, "b": 13.38, "gamma": 90.0}}}, "values": {"surface_energy_J_per_m2": 0.72, "ionisation_energy_eV": 8.22, "electron_affinity_eV": 6.08, "ionisation_energy_hse06_eV": 8.84, "electron_affinity_hse06_eV": 5.77, "gap_at_face_eV": 1.95, "filled_surface_states_above_valence_top_eV": 0.18, "tensile_surface_stress_averaged_over_directions_N_per_m": -0.9, "outer_atoms_move_out_from_slab_middle_A": {"O": 0.74}, "moment_within_spheres_of_topmost_atoms_μB": {"Ni": 1.63}, "their_moment_within_spheres_in_the_crystal_μB": {"Ni": 1.67}}, "ground_state": {"method": "r²SCAN+U", "program": "dft", "energy_above_hull_meV_per_atom": 7, "magnetic_order": "ferromagnetic", "kind_of_order_is_decided_in_this_method": false}, "notes_on_the_results": {"notes": ["Relaxing moves O atoms by up to 1.3 Å, so the values are of a face that has rearranged, and may no longer end as it was cut.", "The remaining notes are on the crystal's structure and ground state.", "Another structure of this formula, a measured one (COD 2002496) in space group P-1, lies 7 meV per atom below the crystal.", "The magnetic order is undecided, since the lowest states are too close to rank with confidence."]}, "run_times": {"this_property": ["The learned potential PET-OMat, first guess at the structure, which DFT may not use (36 atoms): 7 s on 4 vCPUs (Intel Xeon).", "The learned potential PET-OMat, screening and relaxations of candidate slabs, 5 runs: from 8 s (at most 96 atoms) to 19 min (at most 200 atoms, 12 faces) on 16 vCPUs, summing to 26 min.", "r²SCAN+U relaxation in a fixed cell (72 atoms, 8 k-points, spin-polarised, cell with vacuum, 7 steps): 6 s on one H100 GPU.", "r²SCAN+U relaxation in a fixed cell, 7 runs (spin-polarised, cell with vacuum): from 49 s (36 atoms, 12 k-points, 6 steps) to 6.0 min (144 atoms, 8 k-points, 6 steps) on 16 vCPUs (AMD EPYC), summing to 25 min.", "r²SCAN+U single point (72 atoms, 10 k-points, spin-polarised, cell with vacuum): 4 s on one H100 GPU.", "r²SCAN+U single point, 2 runs (36 atoms, spin-polarised): 52 s (50 k-points) and 64 s (9 k-points, cell with vacuum) on 4 vCPUs.", "r²SCAN+U single point, 12 runs (spin-polarised): from 17 s (36 atoms, 50 k-points) to 3.3 min (144 atoms, 10 k-points, cell with vacuum) on 16 vCPUs (AMD EPYC), summing to 18 min.", "r²SCAN+U single point with band energies, 5 runs (spin-polarised): from 15 s (36 atoms, 30 k-points, bands at 1 k-point) to 6.2 min (144 atoms, 10 k-points, bands at 18 k-points, cell with vacuum) on 16 vCPUs (AMD EPYC), summing to 20 min.", "HSE06 single point with band energies (36 atoms, 30 k-points, bands at 5 k-points, spin-polarised): 2.7 min on 16 vCPUs (AMD EPYC).", "HSE06 single point, 2 runs (spin-polarised, cell with vacuum): 18 min (36 atoms, 9 k-points) and 64 min (72 atoms, 3 k-points) on 16 vCPUs (AMD EPYC).", "HSE06 single point, 2 runs (108 atoms, 3 k-points, spin-polarised, cell with vacuum): 82 min to 1.8 h each on 32 vCPUs (AMD EPYC).", "Together these used 148 vCPU-hours and 10 s of an H100.", "These runs were for 4 cuts of its faces together."]}}